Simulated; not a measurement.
{"formula": "Mg3Cu4Ge2", "space_group": "P-62m", "property": "relaxed structure and formation energy", "method": {"name": "r²SCAN", "program": "dft", "known_error": "On alloys and other crystals with few anions or none in our tests, it missed measured formation enthalpies by 0.05 eV per atom and volumes by 1.5% on average. Its competing phases and elements may have used any of our builds. Put on one zero, their energies agreed within 0.13 meV per atom in nine of ten, but about one magnetic run in fifty ended in another state."}, "notes": ["A learned potential took the relaxation's first steps, and DFT finished it. No distortion of lower symmetry was looked for, except any that an order of spins or orbitals brings, so the crystal may be unstable against one.", "The hull is built from a list of measured and predicted phases of these elements, in the same method. Most of those were relaxed by a learned potential and then loosely by DFT, which in a few left the potential's cell as it was.", "In our tests the cohesive energies of 22 transition metals missed by 0.4 eV per atom on average, and a compound carries its elements' errors in proportion.", "The states at the Fermi level are averaged over about 0.1 eV.", "A label such as Cu1 counts that element's sites, in the structure's order.", "The formation energy is relative to hcp Mg, fcc Cu and diamond Ge.", "Our list of phases has no other structure of this formula, so none was compared."], "values": {"formation_energy_eV_per_atom": -0.108, "energy_above_hull_meV_per_atom": 99, "cohesive_energy_eV_per_atom": 3.27, "band_gap_eV": 0.0, "states_at_fermi_level_per_eV_per_atom": 0.36, "unenhanced_sommerfeld_coefficient_mJ_per_K2_per_mol_of_atoms": 0.84, "density_g_per_cm3": 5.64, "volume_Å3_per_atom": 15.46, "magnetic_order": "none", "dimensions_of_bonding": 3, "is_polar": false, "nearest_neighbours_Å": {"Cu–Ge": 2.48, "Cu–Cu": 2.5, "Mg–Cu": 2.63}, "neighbours": {"Mg": "7 Cu (1 at 2.63, 2 at 2.99 and 4 at 3.05 Å), 4 Ge at 2.77 Å and 4 Mg at 3.28 Å", "Cu1": "6 Cu at 2.50 Å and 3 Mg at 2.63 Å", "Cu2": "2 Ge at 2.48 Å, 4 Cu (2 at 2.50 and 2 at 2.54 Å) and 6 Mg (2 at 2.99 and 4 at 3.05 Å)", "Ge": "3 Cu at 2.48 Å and 6 Mg at 2.77 Å"}, "shortest_distances_of_other_pairs_Å": {"Ge–Ge": 3.64}, "lowest_mixture_of_other_formulas": [{"formula": "Mg2Cu3Ge", "space_group": "P6_3/mmc", "share_of_atoms": 0.889, "formation_energy_eV_per_atom": -0.211, "structure_is_from": "the Materials Project"}, {"formula": "Mg2Ge", "space_group": "Fm-3m", "share_of_atoms": 0.056, "formation_energy_eV_per_atom": -0.351, "structure_is_from": "the Materials Project"}, {"formula": "Ge", "share_of_atoms": 0.056}], "energy_above_that_mixture_meV_per_atom": 99}, "structure": {"cell": {"a": 6.302, "c": 4.045}, "sites": [["Mg", "3f", 0.4178, 0, 0], ["Cu", "1a", 0, 0, 0], ["Cu", "3g", 0.7677, 0, 0.5], ["Ge", "2d", "1/3", "2/3", 0.5]], "relaxed_in": "r²SCAN", "before_relaxation": {"source": "a calculated one from the Alexandria database", "space_group": "P-62m", "cell": {"a": 6.405, "c": 4.039}, "sites": [["Mg", "3f", 0.4161, 0, 0], ["Cu", "1a", 0, 0, 0], ["Cu", "3g", 0.7666, 0, 0.5], ["Ge", "2d", "1/3", "2/3", 0.5]]}}, "notes_on_the_results": {"notes": ["No lower state came from starting with parallel or opposed spins."]}, "run_times": {"relaxation_and_ground_state": ["The learned potential PET-MAD, first guess at the structure, which DFT may not use (9 atoms): 23 s on 4 vCPUs (Intel Xeon).", "r²SCAN single point, 10 runs: from 8 s (9 atoms, 324 k-points, light settings) to 40 s (18 atoms, 180 k-points, spin-polarised, light settings) on 4 vCPUs (AMD EPYC), summing to 3.1 min.", "r²SCAN single point, 2 runs (18 atoms, spin-polarised, light settings): 18 s (162 k-points) and 21 s (180 k-points) on 16 vCPUs (AMD EPYC).", "r²SCAN relaxation (9 atoms, 324 k-points, 5 steps): 21 s on 4 vCPUs (AMD EPYC).", "r²SCAN single point with band energies (9 atoms, 490 k-points, bands at 164 k-points): 12 s on 16 vCPUs (AMD EPYC).", "Together these used 29 vCPU-minutes."]}}